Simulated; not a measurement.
{"formula": "Sb8Se9", "space_group": "R-3m", "property": "relaxed structure and formation energy", "method": {"name": "r²SCAN+rVV10", "program": "dft", "known_error": "On layered crystals in our tests, it missed measured formation enthalpies by 0.08 eV per atom and volumes by 1.9% on average. Its competing phases and elements may have used any of our builds. Put on one zero, their energies agreed within 0.13 meV per atom in nine of ten, but about one magnetic run in fifty ended in another state."}, "notes": ["The values with spin–orbit coupling rest on a further run, with no atom moved. All the others leave it out.", "The hull is built from a list of measured and predicted phases of these elements, in the same method. Most of those were relaxed by a learned potential and then loosely by DFT, which in a few left the potential's cell as it was.", "A label such as Sb1 counts that element's sites, in the structure's order.", "The formation energy is relative to rhombohedral Sb and trigonal Se.", "Our list of phases has no other structure of this formula, so none was compared."], "caution": "Some of these results are doubtful; see the notes after them.", "structure": {"cell": {"a": 4.062, "c": 99.139}, "sites": [["Sb", "6c", 0, 0, 0.1152], ["Sb", "6c", 0, 0, 0.1748], ["Sb", "6c", 0, 0, 0.3521], ["Sb", "6c", 0, 0, 0.4111], ["Se", "3a", 0, 0, 0], ["Se", "6c", 0, 0, 0.0624], ["Se", "6c", 0, 0, 0.2368], ["Se", "6c", 0, 0, 0.2991], ["Se", "6c", 0, 0, 0.4641]], "relaxed_in": "r²SCAN+rVV10", "before_relaxation": {"source": "a guess, made by putting other elements into another crystal's structure, and relaxing or resizing it with learned potentials", "space_group": "R-3m", "cell": {"a": 4.083, "c": 101.044}, "sites": [["Sb", "6c", 0, 0, 0.1146], ["Sb", "6c", 0, 0, 0.1748], ["Sb", "6c", 0, 0, 0.3519], ["Sb", "6c", 0, 0, 0.4109], ["Se", "3a", 0, 0, 0], ["Se", "6c", 0, 0, 0.0626], ["Se", "6c", 0, 0, 0.237], ["Se", "6c", 0, 0, 0.2997], ["Se", "6c", 0, 0, 0.463]]}}, "values": {"formation_energy_eV_per_atom": -0.234, "energy_above_hull_meV_per_atom": 21, "cohesive_energy_eV_per_atom": 2.98, "band_gap_eV": 0.0, "states_at_fermi_level_per_eV_per_atom": 0.03, "unenhanced_sommerfeld_coefficient_mJ_per_K2_per_mol_of_atoms": 0.06, "density_g_per_cm3": 5.92, "volume_Å3_per_atom": 27.78, "magnetic_order": "none", "formation_energy_with_spin_orbit_eV_per_atom": -0.227, "band_gap_with_spin_orbit_eV": 0.0, "states_at_fermi_level_with_spin_orbit_per_eV_per_atom": 0.04, "dimensions_of_bonding": 2, "is_polar": false, "nearest_neighbours_Å": {"Sb–Se": 2.8, "Sb–Sb": 2.85}, "neighbours": {"Sb1, Sb3 and Sb4": "6 Se at 2.80 to 3.00 Å [SbSe₆ octahedron, angles 85 to 93°]", "Sb2": "3 Sb at 2.85 Å [trigonal pyramid]", "Se1 and Se3": "6 Sb at 2.98 to 3.00 Å", "Se2, Se4 and Se5": "3 Sb at 2.80 to 2.81 Å"}, "lowest_mixture_of_other_formulas": [{"formula": "Sb2Se3", "space_group": "Pnma", "share_of_atoms": 0.882, "formation_energy_eV_per_atom": -0.289, "structure_is_from": "the Materials Project"}, {"formula": "Sb", "share_of_atoms": 0.118}], "energy_above_that_mixture_meV_per_atom": 21}, "notes_on_the_results": {"notes": ["DFT reaches this structure both by itself and after a learned potential has taken the relaxation's first steps. No distortion of lower symmetry was looked for, except any that an order of spins or orbitals brings, so the crystal may be unstable against one.", "The states at the Fermi level are averaged over about 0.1 eV. Its bands overlap so little that this average may be what gives it most of them, so they and the Sommerfeld coefficient are only rough.", "Through their 6 Se, Sb1, Sb3 and Sb4 each share edges with 9 Sb, and corners with 3 Sb (Sb–Se–Sb 180°).", "The strongest bonds, judged by their lengths, form layers, and the shortest contact between those is Sb–Se at 3.61 Å.", "No moments survive from a start with parallel spins.", "It has no gap, as the valence and conduction bands overlap, by at least 0.07 eV.", "With spin–orbit coupling it has no gap, as the valence and conduction bands overlap by at least 0.04 eV. Without it there is none, as they overlap by at least 0.07 eV. The two overlaps come from different k-points, so a change in them needn't all be the coupling's.", "Its bands, in r²SCAN+rVV10, touch or overlap only slightly, and that functional can close a real gap."]}, "run_times": {"relaxation_and_ground_state": ["The learned potential PET-MAD, first guess at the structure, which DFT may not use (17 atoms): 18 s on 4 vCPUs (AMD EPYC).", "r²SCAN+rVV10 single point, 3 runs (17 atoms, 49 k-points, spin-polarised): from 8 s (light settings) to 10 s on 16 vCPUs (AMD EPYC), summing to 28 s.", "r²SCAN+rVV10 single point (17 atoms, 49 k-points, light settings): 16 s on 4 vCPUs (AMD EPYC).", "r²SCAN+rVV10 relaxation, 5 runs (17 atoms): from 10 s (49 k-points, 6 steps) to 30 s (256 k-points, 4 steps) on 16 vCPUs (AMD EPYC), summing to 80 s.", "r²SCAN+rVV10 single point with band energies, 4 runs (17 atoms, 100 k-points): from 13 s (bands at 15 k-points) to 36 s (bands at 204 k-points) on 16 vCPUs (AMD EPYC), summing to 89 s.", "r²SCAN+rVV10 single point with density of states (17 atoms, 49 k-points, 392-point k-mesh for the density of states): 26 s on 16 vCPUs (AMD EPYC).", "r²SCAN+rVV10+SOC single point with density of states (17 atoms, 49 k-points, 392-point k-mesh for the density of states): 7.2 min on 16 vCPUs (AMD EPYC).", "r²SCAN+rVV10+SOC single point with band energies (17 atoms, 49 k-points, bands at 10 k-points): 25 s on 16 vCPUs (AMD EPYC).", "Together these used 3.1 vCPU-hours."]}}